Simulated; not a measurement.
{"formula": "Hf2CrFe3", "space_group": "R-3m", "property": "magnetic ground state among collinear orders", "method": {"name": "r²SCAN", "program": "dft", "known_error": "On metals of V to Ni other than oxides and halides in our tests, it told rightly whether a magnet has a net moment or is an antiferromagnet in 82 of 96, made strong magnets' net moments 14% too large on average, and gave moments to 13 of 22 that have no magnetic order. Its competing phases and elements may have used any of our builds. Put on one zero, their energies agreed within 0.13 meV per atom in nine of ten, but about one magnetic run in fifty ended in another state."}, "notes": ["The moments are spins alone, and a site's is that within a sphere whose radius is about 0.4 of its atom's shortest bond.", "The values with spin–orbit coupling rest on a further run, with no atom moved and the spins started along c. All the others leave it out.", "r²SCAN puts the magnetic metals Cr, Fe and Co too low in energy beside many of their compounds, so one that has been made can seem unstable, most of all where that element is among its competing phases.", "Plain r²SCAN's moments in the antiferromagnetic metals that we tested were about right where the measured ones are large, but 1 to 2 μB too high where those are about 2 μB or less. Plain r²SCAN also gives moments, small or large, to many metals that have no magnetic order."], "caution": "Some of these results are doubtful; see the notes after them.", "values": {"magnetic_order": "antiferromagnetic", "kind_of_order_is_decided_in_this_method": true, "net_moment_μB_per_formula_unit": 0.0, "site_moments_μB": {"Hf": [0.22, -0.22, 0.08, -0.08], "Cr": [1.71, -1.71], "Fe": [2.28, -2.28]}, "with_spin_orbit": {"sizes_of_spin_moments_μB": {"Hf": {"from": 0.08, "to": 0.22}, "Cr": 1.72, "Fe": 2.28}}, "without_it_on_the_same_k_points": {"sizes_of_spin_moments_μB": {"Hf": {"from": 0.09, "to": 0.22}, "Cr": 1.72, "Fe": 2.28}}, "list_of_orders": [{"order": "the ground state's order (spins opposed in none of the Fe–Fe pairs at 2.50 Å, half of the Cr–Fe pairs at 2.50 Å and half at 4.32 Å)", "energy_meV_per_magnetic_atom": -18.1}, {"order": "Cr opposed to Fe (spins opposed in none of the Fe–Fe pairs at 2.50 Å, all of the Cr–Fe pairs at 2.50 Å and all at 4.32 Å)", "energy_meV_per_magnetic_atom": 0}, {"order": "spins opposed in 1/3 of the Fe–Fe pairs at 2.50 Å, 1/6 of the Cr–Fe pairs at 2.50 Å and half at 4.32 Å (1.3 μB on Cr)", "energy_meV_per_magnetic_atom": 113}]}, "structure": {"cell": {"a": 4.975, "c": 12.175}, "sites": [["Hf", "6c", 0, 0, 0.3754], ["Cr", "3a", 0, 0, 0], ["Fe", "9d", 0.5, 0, 0.5]], "relaxed_in": "r²SCAN", "starting_structure": "a calculated one from the Alexandria database"}, "ground_state": {"method": "r²SCAN", "program": "dft", "energy_above_hull_meV_per_atom": 94}, "notes_on_the_results": {"notes": ["By their coarse meshes of k-points, the list's energies can be several meV off.", "Spins are opposed in half of the Cr–Fe pairs at 2.49 Å and in none of the Fe–Fe pairs at 2.49 Å. The spins form (001) layers 2.0 Å apart, two up and two down.", "This is the lowest state found from 15 collinear starts. The list's distances and energies, per Cr or Fe atom, are from rougher runs with fewer k-points, on the structure relaxed from parallel spins. With the two compared states relaxed and with the full k-points, this state lies 26 meV per Cr or Fe atom below parallel spins. The list leaves out further states, from +168 up.", "In its magnetic order, a distortion shifts atoms by up to 0.01 Å, which is averaged out in the structure that is given."]}}